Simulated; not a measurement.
{"formula": "SrYMnSe4", "space_group": "P2_1/m", "property": "relaxed structure and formation energy", "method": {"name": "r²SCAN+rVV10", "program": "dft"}, "notes": ["A learned potential took the relaxation's first steps, and DFT finished it. No distortion of lower symmetry was looked for, except any that an order of spins or orbitals brings, so the crystal may be unstable against one.", "The hull is built from a list of measured and predicted phases of these elements, in the same method. Most of those were relaxed by a learned potential and then loosely by DFT, which in a few left the potential's cell as it was.", "In our tests the cohesive energies of 22 transition metals missed by 0.4 eV per atom on average, and a compound carries its elements' errors in proportion.", "A label such as Se1 counts that element's sites, in the structure's order.", "Our list of phases has no other structure of this formula, so none was compared.", "Its gap is called direct or indirect in the zone of the magnetic cell, which is twice as large as the crystal's primitive cell and folds its bands.", "Without a U, the gap in r²SCAN+rVV10 of a compound with moments on an open d shell can be several times too narrow.", "r²SCAN+rVV10 can choose the wrong magnetic order, or give one to a crystal that really has none."], "caution": "Some of these results are doubtful; see the notes after them.", "structure": {"cell": {"a": 7.082, "b": 6.057, "c": 8.599, "beta": 107.59}, "sites": [["Sr", "2e", 0.2387, 0.25, 0.4406], ["Y", "2e", 0.2404, 0.25, 0.9348], ["Mn", "2e", 0.7467, 0.25, 0.8164], ["Se", "2e", 0.9329, 0.25, 0.6232], ["Se", "2e", 0.9392, 0.25, 0.1011], ["Se", "4f", 0.4783, 0.5126, 0.7686]], "relaxed_in": "r²SCAN+rVV10", "before_relaxation": {"source": "a calculated one from the Alexandria database", "space_group": "P2_1/m", "cell": {"a": 6.915, "b": 6.44, "c": 8.546, "beta": 107.31}, "sites": [["Sr", "2e", 0.2482, 0.25, 0.4405], ["Y", "2e", 0.2527, 0.25, 0.9399], ["Mn", "2e", 0.7403, 0.25, 0.8203], ["Se", "2e", 0.9301, 0.25, 0.6267], ["Se", "2e", 0.9365, 0.25, 0.1014], ["Se", "4f", 0.485, 0.5103, 0.7701]]}}, "values": {"formation_energy_eV_per_atom": -1.659, "energy_above_hull_meV_per_atom": 102, "cohesive_energy_eV_per_atom": 4.6, "band_gap_eV": 0.71, "gap_is_direct": true, "least_direct_gap_eV": 0.71, "density_g_per_cm3": 5.17, "volume_Å3_per_atom": 25.12, "magnetic_order": "antiferromagnetic", "kind_of_order_is_decided_in_this_method": true, "net_moment_μB_per_formula_unit": 0.0, "dimensions_of_bonding": 3, "is_polar": false, "nearest_neighbours_Å": {"Mn–Se": 2.41, "Y–Se": 2.9, "Sr–Se": 3.04}, "neighbours": {"Sr": "8 Se at 3.04 to 3.39 Å", "Y": "8 Se at 2.90 to 3.26 Å and 1 Mn at 3.33 Å", "Mn": "4 Se (1 at 2.41 and 3 at 2.42 Å) and 1 Y at 3.33 Å [MnSe₄, with angles of 82, 110, 116 and 117°]", "Se1": "1 Mn at 2.41 Å, 1 Y at 2.90 Å and 3 Sr (1 at 3.04 and 2 at 3.25 Å)", "Se2": "1 Mn at 2.42 Å, 3 Y (1 at 2.90 and 2 at 3.26 Å) and 1 Sr at 3.05 Å", "Se3": "1 Mn at 2.42 Å, 1 Se at 2.88 Å, 2 Y at 2.98 and 3.08 Å and 2 Sr at 3.24 and 3.39 Å"}, "shortest_distances_of_other_pairs_Å": {"Sr–Mn": 3.77}, "lowest_mixture_of_other_formulas": [{"formula": "SrY2Se4", "space_group": "Pnma", "share_of_atoms": 0.5, "formation_energy_eV_per_atom": -2.282, "structure_is_from": "the Materials Project"}, {"formula": "MnSe2", "space_group": "P-3m1", "share_of_atoms": 0.214, "formation_energy_eV_per_atom": -0.685, "structure_is_by_analogy": true}, {"formula": "MnSe", "space_group": "P6_3/mmc", "share_of_atoms": 0.143, "formation_energy_eV_per_atom": -0.93, "structure_is_from": "the Materials Project"}, {"formula": "SrSe", "space_group": "Fm-3m", "share_of_atoms": 0.143, "formation_energy_eV_per_atom": -2.388, "structure_is_from": "the Materials Project"}], "energy_above_that_mixture_meV_per_atom": 102}, "notes_on_the_results": {"notes": ["Through its 8 Se, Sr shares faces with 2 Y, edges with 4 Sr, 2 Y and 3 Mn, and corners with 2 Sr, 4 Y and 2 Mn. Through its 8 Se, Y shares faces with 2 Sr, edges with 2 Sr, 4 Y and 4 Mn, and corners with 4 Sr and 2 Y. Through its 4 Se, Mn shares edges with 3 Sr and 4 Y, and corners with 2 Sr.", "The formation energy is relative to fcc Sr (ferromagnetic in r²SCAN+rVV10, unlike the real metal; the moments lower that metal by about 8 meV per Sr atom), hcp Y (ferromagnetic in r²SCAN+rVV10, unlike the real metal; the moments lower that metal by about 40 meV per Y atom), antiferromagnetic δ-Mn (lower in r²SCAN+rVV10 than its usual form) and trigonal Se.", "The MnSe₂ in the mixture lies 50 meV per atom below a measured form, which is in space group Pa-3 (COD 1010097).", "In its magnetic order, a distortion shifts atoms by up to 0.02 Å, which is averaged out in the structure that is given."], "on_the_method": {"known_error": "On compounds with a large volume per atom in our tests, it missed measured formation enthalpies by 0.06 eV per atom and volumes by 1.7% on average. Its competing phases and elements may have used any of our builds. Put on one zero, their energies agreed within 0.13 meV per atom in nine of ten, but about one magnetic run in fifty ended in another state."}}, "run_times": {"relaxation_and_ground_state": ["The learned potential PET-OMat, first guess at the structure, which DFT may not use (14 atoms): 11 s on 4 vCPUs (AMD EPYC).", "r²SCAN+rVV10 single point (14 atoms, 24 k-points, spin-polarised): 19 s on 4 vCPUs (AMD EPYC).", "r²SCAN+rVV10 single point, 27 runs (spin-polarised): from 12 s (14 atoms, 100 k-points, light settings) to 60 s (28 atoms, 60 k-points) on 16 vCPUs (AMD EPYC), summing to 12 min.", "r²SCAN+rVV10 relaxation, 7 runs (spin-polarised): from 32 s (14 atoms, 120 k-points, 5 steps) to 2.4 min (28 atoms, 60 k-points, 9 steps) on 16 vCPUs (AMD EPYC), summing to 9.5 min.", "r²SCAN+rVV10 single point with band energies, 3 runs (28 atoms, 60 k-points, spin-polarised): from 68 s (bands at 30 k-points) to 3.6 min (bands at 144 k-points) on 16 vCPUs (AMD EPYC), summing to 6.5 min.", "Together these used 7.5 vCPU-hours."]}}